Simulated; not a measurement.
{"formula": "ZnSeO3·H2O", "space_group": "P2_1/c", "property": "orbital make-up of the electronic states", "method": {"name": "r²SCAN+rVV10, with Löwdin's projections of the states", "program": "our DFT code", "known_error": "In our tests on 61 crystals, our DFT code and VASP agreed within 0.05 eV on a centre and 1 point on a share nine times in ten, but another choice of orbitals often changes a share by 10 to 60% of itself, and typically moves a centre by 0.1 eV, or by 0.3 for an early metal's d and 0.7 for a metal's p."}, "notes": ["Our DFT code projects the states on free atoms' orbitals, made orthogonal by Löwdin's method, and our own script averages over energy, so counts and shares are approximate.", "A shell's centre is the mean energy of the middle 80% of its filled states, over all its element's atoms, and its marks are the means around their 10% and 90% points. Its count includes its share of the bonds, so a formally empty shell has one too.", "What a shell has below the lowest energy that is counted, as in the 2s bands of N, O and F, is left out, so its count can be short.", "In our tests against measurement (in arXiv:1505.05245 and arXiv:2007.11150), r²SCAN put the d states of Zn and Cd 1.6 to 3.2 eV too high.", "Energies are from the valence-band top, and states are counted down to −12 eV, or −17 for Zn 3d. A shell may have gaps between its marks, so its centre is a mean and needn't be a level. Weight in a distant band can pull a mark far out, and the centre too.", "The shares of the highest filled and the lowest empty state are means over any states that are degenerate with them. Those within 0.3 eV can differ, since a flatter band nearby can outweigh that state.", "The rest of the states lies in shells that aren't named, such as most elements' outer s, or in no orbital, as between the atoms. Most metals' empty p shells aren't projected on, so their neighbours' counts and shares take in part of that weight.", "These states are calculated without spin–orbit coupling, which would split Se 4p.", "The remaining notes are on the crystal's structure and ground state.", "The gap in r²SCAN+rVV10 is typically 20 to 30% too narrow, by our tests."], "values": {"filled_shells": {"Zn 3d": {"electrons_per_atom": 9.9, "centre_eV": -4.09, "lower_mark_eV": -5.4, "upper_mark_eV": -2.1}, "H 1s": {"electrons_per_atom": 0.4, "centre_eV": -7.28, "lower_mark_eV": -7.9, "upper_mark_eV": -4.1}, "Se 4p": {"electrons_per_atom": 2.1, "centre_eV": -4.74, "lower_mark_eV": -6.8, "upper_mark_eV": -1.2}, "O 2p": {"electrons_per_atom": 5.0, "centre_eV": -3.18, "lower_mark_eV": -7.0, "upper_mark_eV": -0.7}}, "shares_within_0.3_eV_of_the_valence_band_top_percent": {"O 2p": 71, "Zn 3d": 11, "Se 4p": 8, "the rest": 10}, "shares_within_0.3_eV_of_the_conduction_band_bottom_percent": {"Se 4p": 50, "O 2p": 25, "H 1s": 2, "the rest": 23}, "shares_of_the_highest_filled_state_percent": {"O 2p": 68, "Se 4p": 10, "Zn 3d": 10, "the rest": 12}, "shares_of_the_lowest_empty_state_percent": {"Se 4p": 50, "O 2p": 26, "H 1s": 3, "the rest": 21}}, "structure": {"cell": {"a": 4.746, "b": 12.821, "c": 7.254, "beta": 128.81}, "sites": [["Zn", "4e", 0.197, 0.2318, 0.3811], ["H", "4e", 0.2701, 0.6088, 0.9535], ["H", "4e", 0.442, 0.627, 0.2183], ["Se", "4e", 0.3792, 0.598, 0.614], ["O", "4e", 0.0435, 0.6286, 0.6215], ["O", "4e", 0.2663, 0.1764, 0.6677], ["O", "4e", 0.2932, 0.6718, 0.3833], ["O", "4e", 0.4993, 0.1101, 0.3863]], "relaxed_in": "r²SCAN+rVV10", "starting_structure": "a calculated one from the Materials Project"}, "ground_state": {"method": "r²SCAN+rVV10", "program": "our DFT code", "energy_above_hull_meV_per_atom": 4, "magnetic_order": "none"}, "run_times": {"this_property": ["Our DFT code, r²SCAN+rVV10 single point with density of states (32 atoms, 90 k-points, 600-point k-mesh for the density of states): 60 s on 16 vCPUs (AMD EPYC)."]}}